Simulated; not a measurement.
{"material": "amorphous Zr₀.₉La₀.₁O₁.₉₅ on SiGe", "family": "amorphous insulators on silicon, germanium and other cubic channels", "design": {"channel": "SiGe", "host": "Zr", "guest": "La", "share": 0.1, "nitrogen": 0}, "what": "one periodic stack of amorphous Zr₀.₉La₀.₁O₁.₉₅ and SiGe(001), with two interfaces", "formula": "La4Zr35Ge44O92Si44", "method": "A stack is periodic, with two abrupt interfaces on SiGe(001), and has no native oxide, interlayer, hydrogen or fixed charge. The insulator has just enough extra anions to take the electrons of the faces' cut bonds. The channel is an unstrained, ordered cell of eight atoms, and not a random alloy. The insulator was melted and quenched between the faces by the learned potential PET-MAD, with every mass set to 25 u, under restraints that keep the channel whole, its back bonds free of anions, the anions apart and the film unpolarised. Then r²SCAN relaxed it for up to about eight steps at one k-point, with the channel's inner planes held, and lined up the two sides by the potentials at their atoms. The insulator's edges are medians over 6 cells of the glass alone, which PET-MAD quenched and r²SCAN relaxed. They are from PBE0 with 1/ε∞ of exact exchange, in one snapshot of PET-MAD's zero-point and 300 K vibrations. The channel's edges are HSE06's at r²SCAN's lattice, with the valence edge raised as spin–orbit coupling raises r²SCAN's. The code is our DFT code, but for the channel's lattice and spin–orbit shift and the glass's ε∞, which are VASP's.", "check_against_measurements": {"summary": "This method failed its check, against internal photoemission from one group on 12 channels and photoemission from seven groups on silicon. Between channels, a change in the insulator's conduction edge over the channel's valence edge was 0.68 eV off (root mean square), where 0.5 was allowed and predicting no change gives 0.70. A change of insulator was 0.69 eV off for electrons, against 0.64, and 0.87 for holes, against 0.92. Without silica, both were about twice as far off as predicting no change. Against internal photoemission, the conduction edges of insulators other than silica lay 0.5 eV too low on silicon, on average, and 0.5 eV too high on germanium. Barriers for holes were 0.7 eV too high on average, and Al₂O₃'s and HfO₂'s on silicon 0.9 to 2.3 eV too high. Nine of the alloy channels weren't compared, SiGe among them. The channel's gap, which the barrier for electrons subtracts, is unchecked, as are the density, the permittivity and the bonds.", "properties": {}}, "caveats": ["The potential feels no long-range field, and it sets where the ions near the interface end up, and so the interface's dipole. Melting eight pairs again in r²SCAN moved their mean barriers by up to 0.7 eV, and the standard errors leave that out.", "A stack has a gap if r²SCAN gives it over 0.3 eV at its one k-point. The others are averaged in, and the mean is unsound if they are the majority.", "By our own rule, a cell is partly crystallised if its cations' strongest Bragg peak is over half a perfect crystal's. Glassy ones have 0.15 to 0.4 of it, and some lie between.", "The hybrid's gaps of these glasses can miss those of real films by about 2 eV either way. Silica's is 9.9 eV against a measured 8.9 (Afanas'ev and Stesmans, 2000)."], "this_stack": {"electron_barrier_ev": 1.405, "hole_barrier_ev": 3.279, "r2scan_gap_at_one_k_point_ev": 1.161}, "mean_of_all_stacks": {"electron_barrier_ev": 1.502, "hole_barrier_ev": 3.181, "percent_with_a_gap": 100.0}, "partly_crystallised": false, "strongest_bragg_peak_of_the_cations": 0.273, "mean_atom_of_the_channel_faces": {"bonds_to_insulator_anions": 2.062, "bonds_to_insulator_cations": 0.0, "bonds_along_the_face": 0.0, "share_with_under_four_bonds": 0.0}, "largest_force_left_ev_angstrom": 0.069, "quench_ps": 13.8, "structure_from_learned_potential": {"lattice_angstrom": [[11.106, 0.0, 0.0], [0.0, 11.106, 0.0], [0.0, 0.0, 30.251]], "sites_fractional": [["Si", 0.9737, 0.9812, 0.4586], ["Ge", 0.2591, 0.2798, 0.458], ["Si", 0.9794, 0.4921, 0.4668], ["Ge", 0.2681, 0.7634, 0.4505], ["Si", 0.4824, 0.9823, 0.4539], ["Ge", 0.7797, 0.2747, 0.4614], ["Si", 0.494, 0.4628, 0.4681], ["Ge", 0.7688, 0.7623, 0.4553], ["Si", 0.1152, 0.3898, 0.4153], ["Ge", 0.3742, 0.1297, 0.4137], ["Si", 0.1179, 0.8809, 0.4126], ["Ge", 0.3964, 0.6119, 0.4166], ["Si", 0.6248, 0.3734, 0.4158], ["Ge", 0.8839, 0.129, 0.4131], ["Si", 0.6255, 0.878, 0.4118], ["Ge", 0.8805, 0.6168, 0.413], ["Si", 0.0072, 0.2546, 0.3681], ["Ge", 0.2459, 0.0039, 0.3674], ["Si", 0.003, 0.7473, 0.3677], ["Ge", 0.25, 0.5049, 0.369], ["Si", 0.5051, 0.2494, 0.3683], ["Ge", 0.7493, 0.0061, 0.3674], ["Si", 0.5052, 0.7481, 0.368], ["Ge", 0.7447, 0.4996, 0.368], ["Si", 0.1223, 0.125, 0.3212], ["Ge", 0.3778, 0.375, 0.3212], ["Si", 0.1223, 0.625, 0.3212], ["Ge", 0.3778, 0.875, 0.3212], ["Si", 0.6223, 0.125, 0.3212], ["Ge", 0.8778, 0.375, 0.3212], ["Si", 0.6223, 0.625, 0.3212], ["Ge", 0.8778, 0.875, 0.3212], ["Si", 0.0027, 0.0, 0.2753], ["Ge", 0.2472, 0.25, 0.2753], ["Si", 0.0027, 0.5, 0.2753], ["Ge", 0.2472, 0.75, 0.2753], ["Si", 0.5027, 0.0, 0.2753], ["Ge", 0.7472, 0.25, 0.2753], ["Si", 0.5027, 0.5, 0.2753], ["Ge", 0.7472, 0.75, 0.2753], ["Si", 0.1223, 0.375, 0.2295], ["Ge", 0.3778, 0.125, 0.2295], ["Si", 0.1223, 0.875, 0.2295], ["Ge", 0.3778, 0.625, 0.2295], ["Si", 0.6223, 0.375, 0.2295], ["Ge", 0.8778, 0.125, 0.2295], ["Si", 0.6223, 0.875, 0.2295], ["Ge", 0.8778, 0.625, 0.2295], ["Si", 0.0027, 0.25, 0.1836], ["Ge", 0.2472, 0.0, 0.1836], ["Si", 0.0027, 0.75, 0.1836], ["Ge", 0.2472, 0.5, 0.1836], ["Si", 0.5027, 0.25, 0.1836], ["Ge", 0.7472, 0.0, 0.1836], ["Si", 0.5027, 0.75, 0.1836], ["Ge", 0.7472, 0.5, 0.1836], ["Si", 0.1223, 0.125, 0.1377], ["Ge", 0.3778, 0.375, 0.1377], ["Si", 0.1223, 0.625, 0.1377], ["Ge", 0.3778, 0.875, 0.1377], ["Si", 0.6223, 0.125, 0.1377], ["Ge", 0.8778, 0.375, 0.1377], ["Si", 0.6223, 0.625, 0.1377], ["Ge", 0.8778, 0.875, 0.1377], ["Si", 0.0051, 0.0006, 0.0868], ["Ge", 0.2543, 0.242, 0.0904], ["Si", 0.004, 0.4989, 0.0912], ["Ge", 0.243, 0.7518, 0.0874], ["Si", 0.5066, 0.9997, 0.0908], ["Ge", 0.7524, 0.2461, 0.0886], ["Si", 0.5055, 0.4987, 0.0946], ["Ge", 0.7604, 0.7356, 0.0941], ["Si", 0.1211, 0.3653, 0.0469], ["Ge", 0.3991, 0.1326, 0.0409], ["Si", 0.1179, 0.8729, 0.0346], ["Ge", 0.3852, 0.6201, 0.0486], ["Si", 0.6306, 0.3879, 0.0478], ["Ge", 0.8924, 0.1337, 0.0369], ["Si", 0.6324, 0.8624, 0.0528], ["Ge", 0.9094, 0.645, 0.0442], ["Si", 0.0436, 0.2427, 0.9878], ["Ge", 0.2483, 0.0242, 0.9948], ["Si", 0.0075, 0.8068, 0.9676], ["Ge", 0.2673, 0.4762, 0.0065], ["Si", 0.4973, 0.2979, 0.9978], ["Ge", 0.7682, 0.9703, 0.0051], ["Si", 0.535, 0.7205, 0.0073], ["Ge", 0.7568, 0.5256, 0.0044], ["O", 0.2672, 0.5247, 0.6718], ["O", 0.5859, 0.1002, 0.7917], ["O", 0.4024, 0.5193, 0.5887], ["O", 0.8814, 0.8726, 0.4671], ["O", 0.5029, 0.7612, 0.5449], ["O", 0.7528, 0.8508, 0.62], ["Zr", 0.7671, 0.9096, 0.6849], ["O", 0.1794, 0.7531, 0.8671], ["O", 0.8869, 0.9436, 0.7452], ["O", 0.4673, 0.7747, 0.9637], ["Zr", 0.516, 0.0602, 0.7254], ["O", 0.0505, 0.7295, 0.7474], ["O", 0.4472, 0.9882, 0.5893], ["O", 0.7429, 0.7033, 0.5079], ["O", 0.9737, 0.5671, 0.8633], ["O", 0.5498, 0.0266, 0.8802], ["O", 0.3751, 0.3813, 0.4748], ["O", 0.1557, 0.5732, 0.7981], ["O", 0.2708, 0.8078, 0.5909], ["Zr", 0.4537, 0.7714, 0.7139], ["O", 0.5797, 0.9007, 0.6917], ["O", 0.5679, 0.2724, 0.9514], ["O", 0.9771, 0.1366, 0.5863], ["O", 0.8509, 0.3335, 0.8647], ["Zr", 0.0447, 0.5063, 0.921], ["O", 0.9096, 0.8145, 0.8483], ["O", 0.8686, 0.8696, 0.9696], ["Zr", 0.9743, 0.1982, 0.8764], ["O", 0.5708, 0.2962, 0.8599], ["Zr", 0.5072, 0.2745, 0.7953], ["O", 0.879, 0.0634, 0.8426], ["Zr", 0.2397, 0.4178, 0.8188], ["O", 0.2467, 0.9994, 0.517], ["O", 0.1473, 0.144, 0.976], ["Zr", 0.3019, 0.9605, 0.6412], ["O", 0.3421, 0.0191, 0.8403], ["O", 0.9077, 0.0021, 0.6528], ["O", 0.9848, 0.8317, 0.5667], ["O", 0.1338, 0.0866, 0.8693], ["O", 0.6641, 0.0029, 0.962], ["Zr", 0.6681, 0.7578, 0.5632], ["O", 0.5565, 0.432, 0.6557], ["O", 0.2033, 0.5434, 0.9585], ["O", 0.5101, 0.0285, 0.5037], ["O", 0.1926, 0.0707, 0.6059], ["O", 0.9091, 0.101, 0.9241], ["Zr", 0.3299, 0.6446, 0.6241], ["O", 0.9816, 0.3851, 0.5913], ["Zr", 0.0086, 0.2881, 0.7513], ["Zr", 0.5884, 0.0932, 0.5616], ["Zr", 0.0972, 0.7035, 0.5497], ["O", 0.1419, 0.9824, 0.6815], ["O", 0.3398, 0.2618, 0.8346], ["Zr", 0.0667, 0.9264, 0.7411], ["O", 0.3498, 0.6517, 0.7511], ["O", 0.0325, 0.5502, 0.6875], ["Zr", 0.6435, 0.5879, 0.6661], ["O", 0.5558, 0.7221, 0.8172], ["Zr", 0.0469, 0.6985, 0.8282], ["O", 0.666, 0.6001, 0.5986], ["Zr", 0.8622, 0.9675, 0.5849], ["Zr", 0.8898, 0.6068, 0.7265], ["Zr", 0.1373, 0.111, 0.5421], ["Zr", 0.4981, 0.5636, 0.786], ["O", 0.3005, 0.8006, 0.6783], ["O", 0.997, 0.046, 0.5057], ["O", 0.7886, 0.7295, 0.6953], ["La", 0.3558, 0.6212, 0.9043], ["O", 0.7334, 0.3661, 0.6022], ["Zr", 0.5593, 0.4322, 0.5806], ["O", 0.1885, 0.2541, 0.5096], ["Zr", 0.1842, 0.5844, 0.7317], ["Zr", 0.6535, 0.4149, 0.9072], ["Zr", 0.7763, 0.059, 0.7845], ["Zr", 0.0913, 0.4445, 0.6364], ["Zr", 0.8464, 0.2749, 0.5686], ["O", 0.3711, 0.3649, 0.9822], ["O", 0.712, 0.548, 0.8594], ["O", 0.182, 0.4566, 0.8805], ["O", 0.2349, 0.7467, 0.5085], ["O", 0.312, 0.9918, 0.9394], ["O", 0.3959, 0.0829, 0.6746], ["O", 0.7394, 0.2186, 0.5147], ["O", 0.384, 0.5293, 0.8372], ["O", 0.8274, 0.6386, 0.7901], ["O", 0.6323, 0.4248, 0.7866], ["O", 0.1514, 0.9327, 0.7972], ["La", 0.3553, 0.3173, 0.6953], ["O", 0.9357, 0.4541, 0.7669], ["O", 0.4411, 0.9121, 0.7608], ["O", 0.5198, 0.5108, 0.9202], ["O", 0.5487, 0.2473, 0.7221], ["O", 0.0516, 0.8905, 0.9241], ["O", 0.7444, 0.1286, 0.5982], ["O", 0.0218, 0.321, 0.9414], ["O", 0.8907, 0.3833, 0.4868], ["O", 0.1474, 0.5911, 0.598], ["O", 0.5747, 0.635, 0.7285], ["O", 0.8398, 0.2371, 0.7756], ["Zr", 0.2185, 0.1194, 0.803], ["O", 0.4002, 0.4087, 0.7661], ["Zr", 0.0552, 0.1284, 0.6518], ["O", 0.3601, 0.159, 0.7598], ["Zr", 0.3716, 0.882, 0.5396], ["O", 0.4202, 0.829, 0.879], ["O", 0.5223, 0.2549, 0.5726], ["O", 0.0908, 0.1193, 0.7485], ["O", 0.9537, 0.2582, 0.6859], ["O", 0.0977, 0.2719, 0.8161], ["Zr", 0.2257, 0.9278, 0.8828], ["La", 0.7243, 0.2863, 0.6803], ["La", 0.4237, 0.1862, 0.9002], ["O", 0.7108, 0.8279, 0.8969], ["O", 0.7801, 0.4876, 0.6951], ["O", 0.0312, 0.5815, 0.5047], ["O", 0.7151, 0.9429, 0.546], ["O", 0.7108, 0.0733, 0.7161], ["O", 0.1719, 0.2859, 0.65], ["O", 0.693, 0.9023, 0.809], ["Zr", 0.7342, 0.7303, 0.8373], ["O", 0.6447, 0.6378, 0.9896], ["O", 0.5636, 0.4813, 0.5139], ["Zr", 0.5035, 0.9169, 0.8246], ["O", 0.173, 0.3961, 0.7433], ["Zr", 0.8751, 0.9382, 0.8986], ["O", 0.3913, 0.868, 0.4654], ["Zr", 0.8041, 0.4409, 0.8142], ["Zr", 0.5609, 0.8963, 0.9252], ["O", 0.0009, 0.6698, 0.9497], ["O", 0.4906, 0.6933, 0.6513], ["O", 0.7889, 0.4605, 0.9516]]}, "structure_after_r2scan": {"lattice_angstrom": [[11.106, 0.0, 0.0], [0.0, 11.106, 0.0], [0.0, 0.0, 30.251]], "sites_fractional": [["Si", 0.9673, 0.9805, 0.4584], ["Ge", 0.2567, 0.2804, 0.4581], ["Si", 0.9701, 0.489, 0.4667], ["Ge", 0.2613, 0.7639, 0.4512], ["Si", 0.475, 0.9821, 0.4537], ["Ge", 0.7698, 0.2718, 0.4609], ["Si", 0.4876, 0.4652, 0.4668], ["Ge", 0.7635, 0.7645, 0.4561], ["Si", 0.1119, 0.388, 0.4164], ["Ge", 0.3693, 0.1303, 0.4137], ["Si", 0.1144, 0.8809, 0.413], ["Ge", 0.3893, 0.6144, 0.4173], ["Si", 0.6204, 0.374, 0.4157], ["Ge", 0.878, 0.1287, 0.413], ["Si", 0.622, 0.8788, 0.4127], ["Ge", 0.8733, 0.6179, 0.4138], ["Si", 0.0049, 0.2535, 0.3681], ["Ge", 0.2442, 0.0015, 0.367], ["Si", 0.0004, 0.746, 0.3679], ["Ge", 0.2472, 0.5026, 0.3689], ["Si", 0.5028, 0.2482, 0.368], ["Ge", 0.7465, 0.0038, 0.3669], ["Si", 0.5031, 0.7477, 0.3682], ["Ge", 0.743, 0.4977, 0.3674], ["Si", 0.1223, 0.125, 0.3212], ["Ge", 0.3778, 0.375, 0.3212], ["Si", 0.1223, 0.625, 0.3212], ["Ge", 0.3778, 0.875, 0.3212], ["Si", 0.6223, 0.125, 0.3212], ["Ge", 0.8778, 0.375, 0.3212], ["Si", 0.6223, 0.625, 0.3212], ["Ge", 0.8778, 0.875, 0.3212], ["Si", 0.0027, 0.0, 0.2753], ["Ge", 0.2472, 0.25, 0.2753], ["Si", 0.0027, 0.5, 0.2753], ["Ge", 0.2472, 0.75, 0.2753], ["Si", 0.5027, 0.0, 0.2753], ["Ge", 0.7472, 0.25, 0.2753], ["Si", 0.5027, 0.5, 0.2753], ["Ge", 0.7472, 0.75, 0.2753], ["Si", 0.1223, 0.375, 0.2295], ["Ge", 0.3778, 0.125, 0.2295], ["Si", 0.1223, 0.875, 0.2295], ["Ge", 0.3778, 0.625, 0.2295], ["Si", 0.6223, 0.375, 0.2295], ["Ge", 0.8778, 0.125, 0.2295], ["Si", 0.6223, 0.875, 0.2295], ["Ge", 0.8778, 0.625, 0.2295], ["Si", 0.0027, 0.25, 0.1836], ["Ge", 0.2472, 0.0, 0.1836], ["Si", 0.0027, 0.75, 0.1836], ["Ge", 0.2472, 0.5, 0.1836], ["Si", 0.5027, 0.25, 0.1836], ["Ge", 0.7472, 0.0, 0.1836], ["Si", 0.5027, 0.75, 0.1836], ["Ge", 0.7472, 0.5, 0.1836], ["Si", 0.1223, 0.125, 0.1377], ["Ge", 0.3778, 0.375, 0.1377], ["Si", 0.1223, 0.625, 0.1377], ["Ge", 0.3778, 0.875, 0.1377], ["Si", 0.6223, 0.125, 0.1377], ["Ge", 0.8778, 0.375, 0.1377], ["Si", 0.6223, 0.625, 0.1377], ["Ge", 0.8778, 0.875, 0.1377], ["Si", 0.0021, 0.0025, 0.087], ["Ge", 0.2521, 0.2448, 0.0905], ["Si", 0.9999, 0.5023, 0.0916], ["Ge", 0.2412, 0.753, 0.088], ["Si", 0.504, 0.0016, 0.0914], ["Ge", 0.75, 0.2477, 0.0892], ["Si", 0.503, 0.5003, 0.0947], ["Ge", 0.757, 0.7379, 0.0944], ["Si", 0.1169, 0.3697, 0.0475], ["Ge", 0.3968, 0.1342, 0.041], ["Si", 0.1134, 0.8739, 0.0352], ["Ge", 0.3807, 0.6215, 0.0484], ["Si", 0.6286, 0.3888, 0.048], ["Ge", 0.8861, 0.1348, 0.037], ["Si", 0.6271, 0.864, 0.0534], ["Ge", 0.9069, 0.6491, 0.0439], ["Si", 0.0362, 0.2455, 0.9897], ["Ge", 0.2416, 0.0285, 0.9972], ["Si", 0.9995, 0.8093, 0.9701], ["Ge", 0.2615, 0.4787, 0.0062], ["Si", 0.4923, 0.2997, 0.9993], ["Ge", 0.7612, 0.9723, 0.006], ["Si", 0.5312, 0.7221, 0.008], ["Ge", 0.7534, 0.528, 0.0054], ["O", 0.2503, 0.5311, 0.6714], ["O", 0.5706, 0.1024, 0.7927], ["O", 0.387, 0.5226, 0.5893], ["O", 0.8819, 0.8677, 0.47], ["O", 0.4879, 0.7624, 0.548], ["O", 0.7374, 0.855, 0.6203], ["Zr", 0.7502, 0.9117, 0.6847], ["O", 0.1744, 0.7585, 0.868], ["O", 0.8696, 0.9456, 0.7453], ["O", 0.4631, 0.7751, 0.9641], ["Zr", 0.4993, 0.0624, 0.7259], ["O", 0.0335, 0.7296, 0.7481], ["O", 0.436, 0.9978, 0.5889], ["O", 0.7316, 0.7065, 0.5088], ["O", 0.9677, 0.5828, 0.8662], ["O", 0.5379, 0.0293, 0.8812], ["O", 0.3731, 0.3792, 0.4761], ["O", 0.1429, 0.5752, 0.7993], ["O", 0.2626, 0.8184, 0.5917], ["Zr", 0.4357, 0.775, 0.7142], ["O", 0.5624, 0.9032, 0.6921], ["O", 0.5598, 0.2746, 0.952], ["O", 0.9626, 0.1396, 0.5857], ["O", 0.8439, 0.3391, 0.8644], ["Zr", 0.0321, 0.5092, 0.9222], ["O", 0.8982, 0.8176, 0.8474], ["O", 0.8605, 0.8718, 0.9708], ["Zr", 0.9635, 0.2023, 0.8767], ["O", 0.5596, 0.3006, 0.8601], ["Zr", 0.4914, 0.277, 0.7954], ["O", 0.8643, 0.0676, 0.8431], ["Zr", 0.2222, 0.4165, 0.8197], ["O", 0.2306, 0.9975, 0.5173], ["O", 0.1415, 0.1484, 0.9785], ["Zr", 0.288, 0.9675, 0.6403], ["O", 0.328, 0.0186, 0.8406], ["O", 0.8928, 0.0043, 0.6531], ["O", 0.9716, 0.8381, 0.5674], ["O", 0.1208, 0.0856, 0.8692], ["O", 0.6577, 0.0079, 0.9628], ["Zr", 0.6551, 0.7613, 0.5637], ["O", 0.5412, 0.4315, 0.6557], ["O", 0.1995, 0.5423, 0.957], ["O", 0.4987, 0.0299, 0.5038], ["O", 0.1798, 0.0806, 0.6059], ["O", 0.902, 0.1015, 0.9243], ["Zr", 0.3149, 0.6518, 0.623], ["O", 0.9693, 0.3871, 0.5919], ["Zr", 0.992, 0.2893, 0.7513], ["Zr", 0.5777, 0.1013, 0.5605], ["Zr", 0.0804, 0.7079, 0.5475], ["O", 0.1271, 0.9898, 0.6804], ["O", 0.3264, 0.2625, 0.8354], ["Zr", 0.05, 0.9292, 0.7393], ["O", 0.332, 0.6545, 0.7516], ["O", 0.0154, 0.5508, 0.6875], ["Zr", 0.6255, 0.588, 0.6671], ["O", 0.5417, 0.722, 0.82], ["Zr", 0.0419, 0.7078, 0.8286], ["O", 0.6505, 0.605, 0.6002], ["Zr", 0.8487, 0.9719, 0.5851], ["Zr", 0.8723, 0.6088, 0.7266], ["Zr", 0.1258, 0.1147, 0.5416], ["Zr", 0.4793, 0.5667, 0.7863], ["O", 0.2852, 0.8092, 0.6785], ["O", 0.9867, 0.0525, 0.5044], ["O", 0.7718, 0.731, 0.6952], ["La", 0.3499, 0.6271, 0.9044], ["O", 0.7205, 0.3734, 0.6], ["Zr", 0.5449, 0.4386, 0.5791], ["O", 0.1856, 0.2547, 0.5098], ["Zr", 0.1664, 0.5848, 0.7324], ["Zr", 0.645, 0.4186, 0.9082], ["Zr", 0.7607, 0.0601, 0.7853], ["Zr", 0.0794, 0.4527, 0.6357], ["Zr", 0.8338, 0.2819, 0.567], ["O", 0.3653, 0.3649, 0.9842], ["O", 0.7019, 0.548, 0.8601], ["O", 0.1607, 0.4476, 0.8802], ["O", 0.2244, 0.7466, 0.5091], ["O", 0.303, 0.9979, 0.9412], ["O", 0.3825, 0.0893, 0.6748], ["O", 0.7248, 0.2178, 0.5144], ["O", 0.3679, 0.5291, 0.8384], ["O", 0.8043, 0.6359, 0.7893], ["O", 0.613, 0.4278, 0.7868], ["O", 0.1355, 0.9317, 0.7952], ["La", 0.3414, 0.321, 0.6946], ["O", 0.9223, 0.4561, 0.7676], ["O", 0.4282, 0.9132, 0.762], ["O", 0.5118, 0.514, 0.9225], ["O", 0.5333, 0.2504, 0.7232], ["O", 0.0431, 0.8909, 0.9255], ["O", 0.7309, 0.1357, 0.5988], ["O", 0.0102, 0.3208, 0.9432], ["O", 0.8808, 0.3807, 0.488], ["O", 0.1326, 0.6018, 0.5972], ["O", 0.5569, 0.6386, 0.7294], ["O", 0.8214, 0.242, 0.7761], ["Zr", 0.2029, 0.1171, 0.803], ["O", 0.3828, 0.411, 0.7667], ["Zr", 0.0386, 0.1335, 0.6506], ["O", 0.3443, 0.1594, 0.7603], ["Zr", 0.3631, 0.8894, 0.5394], ["O", 0.4091, 0.8344, 0.8814], ["O", 0.5091, 0.2613, 0.5729], ["O", 0.0736, 0.1193, 0.7492], ["O", 0.9346, 0.2568, 0.6869], ["O", 0.0829, 0.27, 0.8158], ["Zr", 0.2181, 0.9317, 0.8854], ["La", 0.708, 0.2858, 0.6791], ["La", 0.4142, 0.1908, 0.901], ["O", 0.7024, 0.831, 0.8978], ["O", 0.7617, 0.488, 0.6964], ["O", 0.017, 0.5799, 0.5055], ["O", 0.7019, 0.947, 0.5466], ["O", 0.6933, 0.0757, 0.7164], ["O", 0.1543, 0.2925, 0.6517], ["O", 0.679, 0.9038, 0.8101], ["Zr", 0.7228, 0.7301, 0.8382], ["O", 0.6426, 0.6414, 0.991], ["O", 0.555, 0.4874, 0.5132], ["Zr", 0.4907, 0.9183, 0.8258], ["O", 0.1557, 0.3979, 0.7439], ["Zr", 0.8683, 0.9396, 0.8988], ["O", 0.3851, 0.8677, 0.4663], ["Zr", 0.7858, 0.4388, 0.8127], ["Zr", 0.5544, 0.9006, 0.9266], ["O", 0.997, 0.6715, 0.9529], ["O", 0.4731, 0.694, 0.6526], ["O", 0.7831, 0.4654, 0.9516]]}, "definitions": "The barrier for holes is the channel's valence edge less the insulator's, and that for electrons is the insulator's conduction edge less the channel's. By our own rule, the glass's valence edge passes over one filled level for every 20 anions, which in oxides usually puts it 0.2 to 0.7 eV under the highest, and with nitrogen can put it further. Its conduction edge passes over up to as many empty levels that are spread over fewer than ten atoms.", "run_times": ["r²SCAN and HSE06 on the channel's crystal in our DFT code (8 atoms): 40 s on 16 vCPUs (AMD EPYC).", "melt, quench and vibrations of the glass with PET-MAD, 6 runs (103 atoms): 1,222 to 3,414 s each on 4 vCPUs (AMD EPYC, Intel Xeon).", "r²SCAN relaxation of the glass in our DFT code, 6 runs (103 atoms): 112 to 885 s each on 16 vCPUs (AMD EPYC, Intel Xeon).", "levels of the glass in our DFT code, once with HSE06 and twice with dielectric-dependent PBE0, 6 runs (103 atoms): 249 to 346 s each on 16 vCPUs (AMD EPYC, Intel Xeon).", "melt and quench of the insulator on the channel with PET-MAD, 10 runs (219 atoms): 599 to 1,039 s each on 16 vCPUs (AMD EPYC, Intel Xeon).", "r²SCAN relaxation of the stack in our DFT code, 10 runs (219 atoms): 155 to 654 s each on 16 vCPUs (Intel Xeon)."]}